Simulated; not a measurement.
{"formula": "RbCO3", "space_group": "C2/c", "property": "effective masses", "method": {"name": "r²SCAN without spin–orbit coupling or phonons, as the bare bands' conductivity masses, averaged over each edge's carriers at 300 K", "program": "The DFT code and BoltzTraP2 26.3.1"}, "notes": ["A carrier's mass is the harmonic mean over directions.", "The distance to the next band is the least at one k-point, among the states within 0.1 eV of the edge.", "Values are capped at 50 mₑ. A heavier mass is only rough, and the interpolation's noise can make it far too light.", "Coordinates of k are in the reciprocal axes of the conventional cell.", "The remaining notes are on the crystal's structure and ground state.", "A measured crystal that otherwise matches it is reported with a distortion to a lower symmetry, which the calculated one lacks.", "The gap in r²SCAN is typically 20 to 30% too narrow, by our tests."], "caution": "Some of these results are doubtful; see the notes after them.", "values": {"electron_mass_mₑ": 5.8, "electron_masses_by_direction_mₑ": {"at 17° from [101]": 2.5, "along [10−1]": 12, "along b": 29}, "electron_density_of_states_mass_mₑ": 11, "effective_density_of_conduction_states_at_300_K_per_cm3": 8.9e+20, "conduction_bottom_at": "zone-boundary point k = (0.5, 0.5, 0)", "distance_to_the_next_conduction_band_eV": 0.0, "hole_mass_mₑ": 7.9, "hole_masses_by_direction_mₑ": {"at 14° from the normal to the bc plane": 2.8, "at 14° from c": "over 50", "along b": "over 50"}, "hole_density_of_states_mass_mₑ": 22, "effective_density_of_valence_states_at_300_K_per_cm3": 2.6e+21, "valence_top_at": "zone-boundary point k = (0.5, 0.5, 0)", "distance_to_the_next_valence_band_eV": 0.0}, "structure": {"cell": {"a": 9.601, "b": 10.605, "c": 7.598, "beta": 127.06}, "sites": [["Rb", "4e", 0, 0.1599, 0.25], ["Rb", "4e", 0, 0.7629, 0.25], ["C", "8f", 0.2042, 0.4741, 0.2671], ["O", "8f", 0.0652, 0.4574, 0.5879], ["O", "8f", 0.1932, 0.0497, 0.0835], ["O", "8f", 0.2091, 0.3579, 0.2567]], "relaxed_in": "r²SCAN", "starting_structure": "a measured one from the Crystallography Open Database"}, "ground_state": {"method": "r²SCAN", "program": "dft", "energy_above_hull_meV_per_atom": 45, "magnetic_order": "none"}, "notes_on_the_results": {"notes": ["Holes, whose edge lies at the zone-boundary point k = (0.5, 0.5, 0): 2.78 mₑ at 14° from the normal to the bc plane, 83 at 14° from c and 150 along b, with a harmonic mean of 7.92. Their density-of-states mass, with all bands and valleys, is 21.9 mₑ. At the edge's own wavevector, the next band lies 0.01 eV lower. Among the states within 0.1 eV of the edge, that vertical distance falls to zero.", "The remaining notes are on the crystal's structure and ground state.", "The crystal's relaxation began in space group P2_1/c with 40 atoms in the primitive cell, and ended within 0.03 Å of the higher symmetry of space group C2/c."], "on_the_method": {"known_error": "We have no test on bands as narrow as its electrons' and holes', whose masses depend strongly on the functional, and whose real carriers often hop as small polarons."}}, "run_times": {"this_property": ["r²SCAN single point with band energies, 5 runs (20 atoms, 32 k-points): from 9 s (bands at 54 k-points) to 26 s (bands at 320 k-points) on 16 vCPUs (AMD EPYC), summing to 83 s.", "r²SCAN single point with band energies (20 atoms, 32 k-points, bands at 2 k-points): 9 s on 4 vCPUs (AMD EPYC).", "BoltzTraP2, band interpolation and Boltzmann transport (20 atoms, 8 bands, 394 irreducible k-points): 8 s on 4 vCPUs (AMD EPYC).", "Together these used 23 vCPU-minutes."]}}